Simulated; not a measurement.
{"material": "amorphous Ga₀.₇La₀.₃O₁.₅ on 4H-SiC", "family": "amorphous insulators on GaN and silicon carbide", "design": {"channel": "4H-SiC", "host": "Ga", "guest": "La", "share": 0.3, "nitrogen": 0}, "what": "one cell of amorphous Ga₀.₇La₀.₃O₁.₅", "formula": "Ga31La13O66", "method": "Quenched from the melt with the learned potential PET-MAD, which also gave the vibrations, and relaxed with its cell in r²SCAN (our DFT code). The gap with vibrations is from one snapshot, so its difference from the gap at rest is noisy. A gap is at Γ. It passes over one filled level for every 20 anions, and up to as many empty ones that are spread over fewer than ten atoms. The optical permittivity is from r²SCAN in VASP.", "check_against_measurements": {"summary": "Barriers for holes were compared with 18 photoemission values from three groups, mostly of simple oxides on GaN. A change of insulator within one group's values was 0.63 eV off, against 1.03 eV for predicting no change, but among the metal oxides alone it was hardly better than predicting no change. Barriers for electrons failed the same check (1.6 eV off, no better than no change), and oxynitrides, the interface's own dipole and the other properties are unchecked.", "properties": {"barrier for holes": {"bar": "missed, with an error in a change of 0.63 eV, where 0.5 was allowed and predicting no change gives 1.03", "least_change_taken_as_resolved": "0.65 eV"}}, "failed": {"barrier for electrons": "an error in a change of 1.63 eV, against a bar of 0.50 and 1.60 for predicting no change"}}, "known_limit": "Against 12 measured cases on GaN and SiC, ten of this method's conduction edges were within about 0.8 eV, as often high as low. MgO's was about 3 eV too low, and that of an oxide of Al and Ti 1.5 eV too high. So a change in the barrier for electrons between insulators was no better than predicting none.", "caveats": ["By our own rule, a cell is partly crystallised if its cations' strongest Bragg peak is over half a perfect crystal's. Glassy ones have 0.15 to 0.4 of it, and some lie between.", "The hybrid's gaps of these glasses can miss those of real films by about 2 eV either way. Silica's is 9.9 eV against a measured 8.9 (Afanas'ev and Stesmans, 2000), and MgO's barriers on GaN are 2.3 eV for holes and 0.1 for electrons, against a measured 1.2 and 2.8 (Supardan and colleagues, 2019)."], "quench_ps": 13.8, "partly_crystallised": false, "density_g_cm3": 5.379, "optical_permittivity_zz": 3.593, "gap_ev": {"r2scan": 3.258, "hse06": 4.319, "dielectric_dependent_pbe0": 5.325, "dielectric_dependent_pbe0_with_vibrations": 5.123}, "cations": {"Ga": {"anions_around": 4.226, "median_bond_angstrom": 1.865}, "La": {"anions_around": 7.308, "median_bond_angstrom": 2.562}}, "largest_force_left_ev_angstrom": 0.036, "structure_from_learned_potential": {"lattice_angstrom": [[11.587, 0.0, 0.0], [0.0, 11.587, 0.0], [0.0, 0.0, 11.587]], "sites_fractional": [["La", 0.3671, 0.7747, 0.6514], ["O", 0.8632, 0.2035, 0.0318], ["O", 0.4279, 0.0759, 0.3277], ["Ga", 0.7298, 0.7155, 0.8735], ["Ga", 0.8844, 0.4085, 0.7176], ["La", 0.2447, 0.8204, 0.0636], ["O", 0.7799, 0.7506, 0.7281], ["Ga", 0.3253, 0.5455, 0.071], ["Ga", 0.3965, 0.93, 0.3738], ["O", 0.6768, 0.2387, 0.4552], ["Ga", 0.5966, 0.465, 0.9982], ["O", 0.9623, 0.3041, 0.6271], ["La", 0.5007, 0.2631, 0.3575], ["Ga", 0.8669, 0.9357, 0.3191], ["Ga", 0.4979, 0.6053, 0.4303], ["Ga", 0.7823, 0.2843, 0.3419], ["O", 0.4062, 0.869, 0.2272], ["La", 0.2736, 0.0272, 0.8393], ["Ga", 0.0422, 0.3336, 0.9373], ["O", 0.6517, 0.506, 0.1349], ["O", 0.1675, 0.2685, 0.0154], ["O", 0.4907, 0.9005, 0.5023], ["O", 0.8157, 0.6346, 0.5135], ["Ga", 0.0762, 0.4892, 0.197], ["O", 0.4327, 0.4569, 0.9964], ["O", 0.3895, 0.2524, 0.17], ["Ga", 0.8951, 0.6818, 0.6517], ["O", 0.208, 0.6255, 0.9968], ["O", 0.748, 0.4161, 0.6454], ["O", 0.2017, 0.6613, 0.7188], ["O", 0.6465, 0.5761, 0.8798], ["O", 0.0133, 0.465, 0.0501], ["O", 0.9708, 0.5422, 0.6768], ["La", 0.7963, 0.1482, 0.5745], ["La", 0.684, 0.8254, 0.5386], ["Ga", 0.5318, 0.5721, 0.7592], ["O", 0.6247, 0.8333, 0.8859], ["O", 0.4437, 0.6916, 0.821], ["O", 0.8194, 0.7622, 0.9986], ["O", 0.6475, 0.0174, 0.6409], ["Ga", 0.7773, 0.2751, 0.9176], ["O", 0.3944, 0.6289, 0.3055], ["O", 0.5918, 0.7203, 0.3606], ["O", 0.4364, 0.1388, 0.9078], ["La", 0.7482, 0.6002, 0.2588], ["Ga", 0.7265, 0.8571, 0.0961], ["O", 0.4127, 0.9029, 0.9652], ["O", 0.2363, 0.2082, 0.7044], ["La", 0.4315, 0.0627, 0.1168], ["O", 0.2713, 0.8436, 0.4376], ["Ga", 0.9665, 0.8267, 0.9564], ["O", 0.6726, 0.0095, 0.0712], ["O", 0.7809, 0.1571, 0.8015], ["Ga", 0.239, 0.2892, 0.1587], ["O", 0.909, 0.9741, 0.9276], ["O", 0.4317, 0.1673, 0.55], ["Ga", 0.11, 0.7863, 0.7584], ["O", 0.9991, 0.6894, 0.8671], ["O", 0.409, 0.681, 0.0794], ["O", 0.3295, 0.3484, 0.4466], ["O", 0.8152, 0.9596, 0.4664], ["O", 0.9867, 0.0646, 0.6683], ["O", 0.0078, 0.8634, 0.3523], ["Ga", 0.4903, 0.733, 0.2175], ["O", 0.0287, 0.8486, 0.103], ["O", 0.2386, 0.0287, 0.0537], ["O", 0.1809, 0.7248, 0.2281], ["O", 0.9753, 0.6063, 0.2519], ["O", 0.0674, 0.3842, 0.3185], ["Ga", 0.0768, 0.2058, 0.6755], ["Ga", 0.6917, 0.5232, 0.5489], ["Ga", 0.1335, 0.5229, 0.7088], ["Ga", 0.2863, 0.2328, 0.5505], ["O", 0.4603, 0.4366, 0.7403], ["O", 0.5913, 0.6347, 0.6175], ["Ga", 0.4951, 0.7653, 0.9586], ["La", 0.5993, 0.0253, 0.8516], ["O", 0.9132, 0.2036, 0.3978], ["Ga", 0.0259, 0.7582, 0.235], ["O", 0.0059, 0.7906, 0.6329], ["Ga", 0.494, 0.0333, 0.5969], ["O", 0.2344, 0.4559, 0.1717], ["O", 0.125, 0.448, 0.8478], ["O", 0.1431, 0.1802, 0.2364], ["Ga", 0.9229, 0.0819, 0.8183], ["La", 0.374, 0.3234, 0.8597], ["O", 0.1418, 0.171, 0.4983], ["Ga", 0.2583, 0.7002, 0.3606], ["O", 0.166, 0.5884, 0.4265], ["O", 0.2088, 0.8986, 0.6781], ["La", 0.9829, 0.4914, 0.4596], ["O", 0.5984, 0.484, 0.4246], ["O", 0.6006, 0.7614, 0.1031], ["O", 0.0414, 0.1896, 0.8473], ["O", 0.1715, 0.423, 0.5972], ["Ga", 0.7685, 0.1238, 0.1347], ["O", 0.123, 0.8759, 0.8902], ["O", 0.3751, 0.6032, 0.5317], ["O", 0.6903, 0.2246, 0.2254], ["Ga", 0.0727, 0.5719, 0.9453], ["Ga", 0.2721, 0.488, 0.4931], ["Ga", 0.0652, 0.2294, 0.3634], ["O", 0.8235, 0.4351, 0.3542], ["O", 0.8918, 0.3798, 0.8716], ["O", 0.7972, 0.8188, 0.2361], ["La", 0.0474, 0.0805, 0.0798], ["O", 0.6314, 0.3227, 0.9366], ["O", 0.8872, 0.0475, 0.2101], ["O", 0.4341, 0.968, 0.7289], ["La", 0.0877, 0.9414, 0.5223]]}, "structure_after_r2scan": {"lattice_angstrom": [[11.629, -0.117, -0.109], [-0.117, 11.426, 0.212], [-0.109, 0.212, 11.676]], "sites_fractional": [["La", 0.3622, 0.7756, 0.6517], ["O", 0.8758, 0.2091, 0.0281], ["O", 0.4393, 0.076, 0.3232], ["Ga", 0.7319, 0.7152, 0.875], ["Ga", 0.8843, 0.4034, 0.7131], ["La", 0.2484, 0.8185, 0.068], ["O", 0.7776, 0.7467, 0.7279], ["Ga", 0.3279, 0.5423, 0.0684], ["Ga", 0.3966, 0.9301, 0.3711], ["O", 0.673, 0.2329, 0.4462], ["Ga", 0.5946, 0.457, 0.0], ["O", 0.9632, 0.3061, 0.6224], ["La", 0.4957, 0.2706, 0.3581], ["Ga", 0.8686, 0.9345, 0.3187], ["Ga", 0.4971, 0.6074, 0.437], ["Ga", 0.78, 0.2832, 0.3366], ["O", 0.4052, 0.8703, 0.2256], ["La", 0.277, 0.0238, 0.8373], ["Ga", 0.0354, 0.3324, 0.9421], ["O", 0.6419, 0.5018, 0.1374], ["O", 0.16, 0.267, 0.0223], ["O", 0.4887, 0.8965, 0.503], ["O", 0.8137, 0.6329, 0.5152], ["Ga", 0.0768, 0.4955, 0.1972], ["O", 0.4306, 0.4541, 0.993], ["O", 0.3862, 0.2564, 0.1718], ["Ga", 0.8918, 0.6802, 0.6533], ["O", 0.2129, 0.6276, 0.9926], ["O", 0.7476, 0.4021, 0.6397], ["O", 0.199, 0.6633, 0.7237], ["O", 0.6486, 0.5717, 0.8809], ["O", 0.0133, 0.4666, 0.0519], ["O", 0.9708, 0.541, 0.6748], ["La", 0.7954, 0.1507, 0.5729], ["La", 0.6837, 0.8242, 0.5368], ["Ga", 0.5363, 0.5725, 0.7586], ["O", 0.6323, 0.8368, 0.8927], ["O", 0.4537, 0.6949, 0.8179], ["O", 0.8224, 0.7579, 0.0008], ["O", 0.648, 0.0169, 0.6395], ["Ga", 0.7796, 0.2765, 0.9156], ["O", 0.3922, 0.6335, 0.3123], ["O", 0.5942, 0.7217, 0.3614], ["O", 0.4327, 0.146, 0.9028], ["La", 0.7437, 0.6026, 0.2524], ["Ga", 0.7311, 0.8593, 0.0887], ["O", 0.4167, 0.9031, 0.9638], ["O", 0.2368, 0.1999, 0.7027], ["La", 0.4357, 0.0711, 0.1149], ["O", 0.2682, 0.8465, 0.4334], ["Ga", 0.9698, 0.825, 0.957], ["O", 0.6805, 0.0145, 0.0649], ["O", 0.7815, 0.1596, 0.8018], ["Ga", 0.2354, 0.2899, 0.1626], ["O", 0.9137, 0.9742, 0.93], ["O", 0.4267, 0.162, 0.5416], ["Ga", 0.1075, 0.7878, 0.7598], ["O", 0.9971, 0.6898, 0.8667], ["O", 0.4127, 0.679, 0.0817], ["O", 0.3262, 0.3517, 0.4502], ["O", 0.8191, 0.9567, 0.4639], ["O", 0.9833, 0.0651, 0.6702], ["O", 0.0104, 0.8627, 0.3512], ["Ga", 0.4912, 0.7352, 0.2197], ["O", 0.0341, 0.8485, 0.102], ["O", 0.2443, 0.0277, 0.0557], ["O", 0.1757, 0.7133, 0.2287], ["O", 0.9694, 0.6048, 0.2514], ["O", 0.0652, 0.3876, 0.3194], ["Ga", 0.077, 0.207, 0.6746], ["Ga", 0.691, 0.5157, 0.5456], ["Ga", 0.1306, 0.5223, 0.7115], ["Ga", 0.2848, 0.2285, 0.5505], ["O", 0.4582, 0.4376, 0.7416], ["O", 0.5935, 0.6279, 0.613], ["Ga", 0.4989, 0.7652, 0.9599], ["La", 0.596, 0.032, 0.8501], ["O", 0.9104, 0.2059, 0.3987], ["Ga", 0.0234, 0.7584, 0.236], ["O", 0.0024, 0.7925, 0.6348], ["Ga", 0.4956, 0.0304, 0.5928], ["O", 0.2334, 0.4567, 0.1717], ["O", 0.1257, 0.4475, 0.8533], ["O", 0.1421, 0.1779, 0.2432], ["Ga", 0.9236, 0.0844, 0.8183], ["La", 0.3553, 0.3303, 0.8552], ["O", 0.1377, 0.1712, 0.4995], ["Ga", 0.2561, 0.7005, 0.3628], ["O", 0.163, 0.5899, 0.437], ["O", 0.2067, 0.9012, 0.6755], ["La", 0.9782, 0.4912, 0.4577], ["O", 0.5897, 0.4805, 0.427], ["O", 0.6034, 0.7637, 0.1083], ["O", 0.0425, 0.1949, 0.8441], ["O", 0.1791, 0.4193, 0.6124], ["Ga", 0.777, 0.1282, 0.1313], ["O", 0.126, 0.8748, 0.8905], ["O", 0.3744, 0.6068, 0.5359], ["O", 0.6966, 0.2264, 0.2156], ["Ga", 0.0759, 0.572, 0.9446], ["Ga", 0.271, 0.488, 0.5025], ["Ga", 0.0616, 0.23, 0.3625], ["O", 0.815, 0.4373, 0.3581], ["O", 0.8918, 0.3848, 0.8675], ["O", 0.8034, 0.8193, 0.2305], ["La", 0.0529, 0.0769, 0.0813], ["O", 0.636, 0.3151, 0.9457], ["O", 0.8937, 0.0514, 0.2112], ["O", 0.4356, 0.9678, 0.7273], ["La", 0.083, 0.9444, 0.5211]]}, "run_times": ["r²SCAN and HSE06 on the channel's crystal in our DFT code (8 atoms): 8 s on 16 vCPUs (Intel Xeon).", "melt, quench and vibrations of the glass with PET-MAD, 6 runs (110 atoms): 2,266 to 2,457 s each on 4 vCPUs (AMD EPYC).", "r²SCAN relaxation of the glass in our DFT code, 6 runs (110 atoms): 172 to 294 s each on 16 vCPUs (AMD EPYC, Intel Xeon).", "levels of the glass in our DFT code, once with HSE06 and twice with dielectric-dependent PBE0, 6 runs (110 atoms): 344 to 837 s each on 16 vCPUs (AMD EPYC, Intel Xeon).", "melt and quench of the insulator on the channel with PET-MAD, 10 runs (280 atoms): 800 to 2,913 s each on 16 vCPUs (AMD EPYC).", "r²SCAN relaxation of the stack in our DFT code, 10 runs (376 atoms): 217 to 989 s each on 16 vCPUs (AMD EPYC, Intel Xeon)."]}